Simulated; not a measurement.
{"material": "amorphous GeMgO₃ on 4H-SiC", "family": "amorphous insulators on GaN and silicon carbide", "design": {"channel": "4H-SiC", "host": "Ge", "guest": "Mg", "share": 0.5, "nitrogen": 0}, "what": "one cell of amorphous GeMgO₃", "formula": "Mg24Ge24O72", "method": "Quenched from the melt with the learned potential PET-MAD, which also gave the vibrations, and relaxed with its cell in r²SCAN (our DFT code). The gap with vibrations is from one snapshot, so its difference from the gap at rest is noisy. A gap is at Γ. It passes over one filled level for every 20 anions, and up to as many empty ones that are spread over fewer than ten atoms. The optical permittivity is from r²SCAN in VASP.", "check_against_measurements": {"summary": "Barriers for holes were compared with 18 photoemission values from three groups, mostly of simple oxides on GaN. A change of insulator within one group's values was 0.63 eV off, against 1.03 eV for predicting no change, but among the metal oxides alone it was hardly better than predicting no change. Barriers for electrons failed the same check (1.6 eV off, no better than no change), and oxynitrides, the interface's own dipole and the other properties are unchecked.", "properties": {"barrier for holes": {"bar": "missed, with an error in a change of 0.63 eV, where 0.5 was allowed and predicting no change gives 1.03", "least_change_taken_as_resolved": "0.65 eV"}}, "failed": {"barrier for electrons": "an error in a change of 1.63 eV, against a bar of 0.50 and 1.60 for predicting no change"}}, "known_limit": "Against 12 measured cases on GaN and SiC, ten of this method's conduction edges were within about 0.8 eV, as often high as low. MgO's was about 3 eV too low, and that of an oxide of Al and Ti 1.5 eV too high. So a change in the barrier for electrons between insulators was no better than predicting none.", "caveats": ["By our own rule, a cell is partly crystallised if its cations' strongest Bragg peak is over half a perfect crystal's. Glassy ones have 0.15 to 0.4 of it, and some lie between.", "The hybrid's gaps of these glasses can miss those of real films by about 2 eV either way. Silica's is 9.9 eV against a measured 8.9 (Afanas'ev and Stesmans, 2000), and MgO's barriers on GaN are 2.3 eV for holes and 0.1 for electrons, against a measured 1.2 and 2.8 (Supardan and colleagues, 2019)."], "quench_ps": 15.0, "partly_crystallised": false, "density_g_cm3": 3.692, "optical_permittivity_zz": 2.816, "gap_ev": {"r2scan": 3.276, "hse06": 4.434, "dielectric_dependent_pbe0": 6.256, "dielectric_dependent_pbe0_with_vibrations": 5.962}, "cations": {"Ge": {"anions_around": 4.083, "median_bond_angstrom": 1.76}, "Mg": {"anions_around": 4.833, "median_bond_angstrom": 2.044}}, "largest_force_left_ev_angstrom": 0.028, "structure_from_learned_potential": {"lattice_angstrom": [[11.613, 0.0, 0.0], [0.0, 11.613, 0.0], [0.0, 0.0, 11.613]], "sites_fractional": [["O", 0.5726, 0.8079, 0.9936], ["O", 0.2191, 0.3636, 0.1891], ["O", 0.512, 0.3812, 0.1927], ["O", 0.4015, 0.2255, 0.3121], ["O", 0.5292, 0.4391, 0.6798], ["O", 0.7099, 0.0879, 0.9089], ["O", 0.8413, 0.0651, 0.3087], ["Mg", 0.6595, 0.4869, 0.5656], ["Mg", 0.9205, 0.8266, 0.0965], ["O", 0.2402, 0.0398, 0.971], ["O", 0.6387, 0.4477, 0.4024], ["O", 0.6758, 0.3311, 0.8796], ["O", 0.0886, 0.1236, 0.4103], ["O", 0.5286, 0.6561, 0.7901], ["Ge", 0.3843, 0.8947, 0.4863], ["O", 0.2467, 0.9586, 0.5499], ["Mg", 0.7412, 0.0808, 0.1696], ["Ge", 0.1079, 0.9977, 0.4872], ["Mg", 0.5605, 0.7768, 0.6642], ["Mg", 0.2139, 0.8457, 0.9699], ["O", 0.3065, 0.0567, 0.7555], ["Mg", 0.4977, 0.3572, 0.3811], ["Mg", 0.1568, 0.7259, 0.4272], ["Ge", 0.6865, 0.0317, 0.7709], ["Mg", 0.8423, 0.871, 0.613], ["Mg", 0.2208, 0.5564, 0.9217], ["Ge", 0.6808, 0.2079, 0.5616], ["O", 0.1118, 0.6095, 0.8038], ["O", 0.3749, 0.4699, 0.0179], ["Ge", 0.112, 0.0545, 0.0565], ["Ge", 0.1873, 0.1336, 0.7002], ["Ge", 0.239, 0.9464, 0.2653], ["O", 0.2275, 0.6799, 0.0294], ["O", 0.8734, 0.4005, 0.417], ["Mg", 0.0327, 0.2939, 0.9196], ["Mg", 0.9199, 0.2174, 0.4107], ["Ge", 0.4934, 0.8994, 0.9045], ["O", 0.7748, 0.7194, 0.0354], ["O", 0.3532, 0.9875, 0.3514], ["O", 0.9564, 0.6496, 0.1531], ["Mg", 0.2441, 0.4701, 0.3188], ["O", 0.1693, 0.3469, 0.4004], ["Ge", 0.6825, 0.82, 0.1055], ["O", 0.9936, 0.2708, 0.571], ["O", 0.8254, 0.5345, 0.628], ["Ge", 0.1274, 0.327, 0.5401], ["O", 0.7243, 0.7554, 0.6765], ["O", 0.5661, 0.6685, 0.5038], ["O", 0.3933, 0.4977, 0.4014], ["Mg", 0.286, 0.888, 0.7197], ["Ge", 0.8658, 0.9362, 0.3774], ["O", 0.7942, 0.4299, 0.1883], ["Ge", 0.8979, 0.3216, 0.1383], ["Ge", 0.7699, 0.468, 0.3345], ["O", 0.7779, 0.9359, 0.0961], ["O", 0.8198, 0.0041, 0.7133], ["O", 0.1086, 0.4693, 0.5881], ["O", 0.3684, 0.2262, 0.0608], ["Mg", 0.6268, 0.8003, 0.397], ["O", 0.9113, 0.8302, 0.2745], ["O", 0.5758, 0.1266, 0.1983], ["Ge", 0.3532, 0.1151, 0.8974], ["Mg", 0.957, 0.5082, 0.5165], ["O", 0.7097, 0.3366, 0.6339], ["O", 0.1529, 0.7256, 0.6042], ["O", 0.4132, 0.8409, 0.6263], ["O", 0.6153, 0.5464, 0.0424], ["Ge", 0.281, 0.3557, 0.057], ["Ge", 0.0829, 0.7413, 0.7385], ["O", 0.1431, 0.8552, 0.8101], ["O", 0.5287, 0.934, 0.4541], ["O", 0.2037, 0.6318, 0.2812], ["O", 0.6176, 0.8073, 0.2346], ["O", 0.4227, 0.6249, 0.1848], ["Mg", 0.6442, 0.6554, 0.9221], ["O", 0.7979, 0.217, 0.0759], ["O", 0.3963, 0.2486, 0.8385], ["Ge", 0.7709, 0.225, 0.9243], ["O", 0.8104, 0.1465, 0.5278], ["Mg", 0.8376, 0.557, 0.0612], ["O", 0.9337, 0.7527, 0.7137], ["O", 0.0055, 0.6427, 0.4169], ["Mg", 0.9192, 0.147, 0.6653], ["O", 0.3445, 0.752, 0.421], ["O", 0.4774, 0.0443, 0.9459], ["O", 0.7853, 0.6207, 0.3323], ["Mg", 0.2084, 0.5727, 0.662], ["O", 0.2414, 0.2576, 0.6213], ["Mg", 0.1437, 0.2271, 0.2811], ["O", 0.934, 0.4037, 0.0173], ["O", 0.6133, 0.1404, 0.6906], ["Ge", 0.2835, 0.6885, 0.168], ["O", 0.366, 0.6037, 0.6079], ["Mg", 0.2616, 0.3374, 0.792], ["O", 0.074, 0.0567, 0.6403], ["O", 0.5723, 0.2139, 0.4603], ["O", 0.5898, 0.9141, 0.7831], ["O", 0.2845, 0.8447, 0.162], ["O", 0.1393, 0.8876, 0.3627], ["O", 0.3141, 0.4983, 0.787], ["O", 0.1386, 0.2173, 0.8124], ["Ge", 0.4246, 0.6282, 0.4683], ["Ge", 0.4442, 0.5498, 0.7292], ["Mg", 0.5023, 0.0844, 0.366], ["Ge", 0.9237, 0.6767, 0.2961], ["O", 0.9677, 0.9304, 0.497], ["Ge", 0.4916, 0.5111, 0.1095], ["O", 0.9748, 0.2663, 0.2501], ["O", 0.1823, 0.0701, 0.1955], ["Mg", 0.7916, 0.4047, 0.7678], ["O", 0.0632, 0.9128, 0.0494], ["O", 0.8848, 0.2546, 0.8233], ["O", 0.3615, 0.8438, 0.8731], ["Mg", 0.5529, 0.2915, 0.7689], ["Ge", 0.4693, 0.2303, 0.1793], ["O", 0.1841, 0.3853, 0.9456], ["O", 0.0343, 0.1755, 0.0365], ["Ge", 0.8178, 0.6513, 0.7246], ["O", 0.7855, 0.5711, 0.8482], ["O", 0.7641, 0.8668, 0.4614]]}, "structure_after_r2scan": {"lattice_angstrom": [[11.62, 0.038, -0.045], [0.038, 11.396, 0.178], [-0.045, 0.178, 11.816]], "sites_fractional": [["O", 0.5725, 0.8024, 0.9949], ["O", 0.2189, 0.3653, 0.1885], ["O", 0.5086, 0.382, 0.1938], ["O", 0.4012, 0.2234, 0.3141], ["O", 0.5343, 0.4383, 0.6815], ["O", 0.7119, 0.0843, 0.9091], ["O", 0.8404, 0.0691, 0.3072], ["Mg", 0.6587, 0.491, 0.5575], ["Mg", 0.9205, 0.8285, 0.1001], ["O", 0.2376, 0.0404, 0.9733], ["O", 0.6398, 0.4464, 0.3972], ["O", 0.6714, 0.3293, 0.8747], ["O", 0.0869, 0.1271, 0.4111], ["O", 0.5308, 0.6577, 0.7878], ["Ge", 0.3838, 0.8927, 0.488], ["O", 0.249, 0.9626, 0.5497], ["Mg", 0.738, 0.0798, 0.1709], ["Ge", 0.1092, 0.9985, 0.4888], ["Mg", 0.5617, 0.7817, 0.663], ["Mg", 0.2093, 0.8503, 0.9656], ["O", 0.3026, 0.055, 0.7593], ["Mg", 0.4991, 0.3546, 0.3791], ["Mg", 0.1565, 0.7235, 0.4306], ["Ge", 0.6892, 0.0294, 0.7742], ["Mg", 0.8409, 0.8789, 0.6069], ["Mg", 0.2269, 0.5607, 0.9236], ["Ge", 0.6831, 0.2071, 0.5617], ["O", 0.114, 0.6093, 0.8046], ["O", 0.3692, 0.4738, 0.0192], ["Ge", 0.1123, 0.0574, 0.0604], ["Ge", 0.1843, 0.1346, 0.7008], ["Ge", 0.2401, 0.9468, 0.269], ["O", 0.2224, 0.6838, 0.0315], ["O", 0.8741, 0.3976, 0.4142], ["Mg", 0.0306, 0.2991, 0.9169], ["Mg", 0.9219, 0.2181, 0.4099], ["Ge", 0.4924, 0.8934, 0.9033], ["O", 0.7756, 0.7155, 0.0364], ["O", 0.3552, 0.9863, 0.3527], ["O", 0.9601, 0.6502, 0.1586], ["Mg", 0.2475, 0.4703, 0.3161], ["O", 0.1684, 0.3501, 0.3999], ["Ge", 0.6809, 0.8132, 0.1071], ["O", 0.9957, 0.2778, 0.5696], ["O", 0.8256, 0.5359, 0.6253], ["Ge", 0.1321, 0.3296, 0.5388], ["O", 0.7242, 0.7612, 0.6652], ["O", 0.5677, 0.6598, 0.5039], ["O", 0.3936, 0.4938, 0.4032], ["Mg", 0.2847, 0.886, 0.7178], ["Ge", 0.8696, 0.9366, 0.3749], ["O", 0.7947, 0.428, 0.1873], ["Ge", 0.899, 0.319, 0.1353], ["Ge", 0.7704, 0.4657, 0.3302], ["O", 0.7743, 0.9328, 0.1012], ["O", 0.8217, 0.0038, 0.7164], ["O", 0.1148, 0.4726, 0.5879], ["O", 0.3683, 0.2254, 0.064], ["Mg", 0.63, 0.7944, 0.3953], ["O", 0.9184, 0.8322, 0.2759], ["O", 0.5749, 0.1251, 0.2023], ["Ge", 0.3504, 0.1112, 0.8968], ["Mg", 0.9559, 0.4987, 0.5194], ["O", 0.7153, 0.3379, 0.6262], ["O", 0.1548, 0.7329, 0.6078], ["O", 0.4121, 0.8396, 0.6278], ["O", 0.6085, 0.5463, 0.0403], ["Ge", 0.2781, 0.3549, 0.0582], ["Ge", 0.0812, 0.7441, 0.7378], ["O", 0.1406, 0.8582, 0.8086], ["O", 0.5305, 0.9263, 0.4567], ["O", 0.201, 0.6347, 0.2828], ["O", 0.6164, 0.7982, 0.2341], ["O", 0.4162, 0.6234, 0.186], ["Mg", 0.6474, 0.6531, 0.9201], ["O", 0.7972, 0.2163, 0.0733], ["O", 0.3928, 0.2483, 0.8405], ["Ge", 0.7702, 0.2247, 0.9237], ["O", 0.8128, 0.1432, 0.5289], ["Mg", 0.8466, 0.5576, 0.0682], ["O", 0.9329, 0.7554, 0.7096], ["O", 0.0071, 0.6383, 0.4205], ["Mg", 0.9208, 0.1514, 0.6654], ["O", 0.343, 0.7501, 0.4249], ["O", 0.4759, 0.0396, 0.9442], ["O", 0.7882, 0.6208, 0.3294], ["Mg", 0.2106, 0.5759, 0.6654], ["O", 0.2445, 0.2568, 0.621], ["Mg", 0.1436, 0.2301, 0.2828], ["O", 0.934, 0.4078, 0.0176], ["O", 0.6148, 0.1398, 0.6913], ["Ge", 0.278, 0.6912, 0.1684], ["O", 0.3671, 0.598, 0.6066], ["Mg", 0.2582, 0.3406, 0.794], ["O", 0.0738, 0.0562, 0.6391], ["O", 0.5736, 0.2106, 0.4622], ["O", 0.5914, 0.9104, 0.7862], ["O", 0.2836, 0.8489, 0.1654], ["O", 0.1409, 0.8892, 0.367], ["O", 0.3183, 0.5017, 0.7903], ["O", 0.1325, 0.221, 0.8072], ["Ge", 0.425, 0.6234, 0.4697], ["Ge", 0.4481, 0.5494, 0.7291], ["Mg", 0.5049, 0.0817, 0.3694], ["Ge", 0.9285, 0.6752, 0.299], ["O", 0.9689, 0.9311, 0.4957], ["Ge", 0.4864, 0.5137, 0.1088], ["O", 0.9761, 0.2663, 0.2485], ["O", 0.1813, 0.0728, 0.1972], ["Mg", 0.7836, 0.4068, 0.7634], ["O", 0.0614, 0.9152, 0.0498], ["O", 0.8831, 0.2583, 0.8251], ["O", 0.3596, 0.8394, 0.8723], ["Mg", 0.5476, 0.2862, 0.7702], ["Ge", 0.4662, 0.2295, 0.1825], ["O", 0.1836, 0.3847, 0.9449], ["O", 0.0348, 0.1817, 0.0376], ["Ge", 0.8163, 0.6541, 0.7173], ["O", 0.7821, 0.5739, 0.8404], ["O", 0.7662, 0.8661, 0.4553]]}, "run_times": ["r²SCAN and HSE06 on the channel's crystal in our DFT code (8 atoms): 8 s on 16 vCPUs (Intel Xeon).", "melt, quench and vibrations of the glass with PET-MAD, 6 runs (120 atoms): 2,277 to 2,876 s each on 4 vCPUs (AMD EPYC).", "r²SCAN relaxation of the glass in our DFT code, 6 runs (120 atoms): 166 to 656 s each on 16 vCPUs (AMD EPYC, Intel Xeon).", "levels of the glass in our DFT code, once with HSE06 and twice with dielectric-dependent PBE0, 6 runs (120 atoms): 335 to 704 s each on 16 vCPUs (AMD EPYC).", "melt and quench of the insulator on the channel with PET-MAD, 10 runs (290 atoms): 1,160 to 1,553 s each on 16 vCPUs (AMD EPYC).", "r²SCAN relaxation of the stack in our DFT code, 10 runs (386 atoms): 234 to 552 s each on 16 vCPUs (Intel Xeon)."]}